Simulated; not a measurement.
{"series": "Mg on As's site in different crystals", "what_changes": "the host, in order of its band gap", "about": "These values are gathered from the members' own records, and the series may have further members that aren't given here. A pair of members is compared in the methods that have both. The methods disagree on it if two put it in opposite orders, each by more than any stated margin, and it's otherwise too close to tell if one is within that margin. Signs are counted likewise. A percentage is null where the mean size is within the margin. Agreement between methods doesn't show that they're right.", "quantities": [{"quantity": "the donor level, at which it stops being positive, in eV below the conduction-band bottom", "methods_and_checks": ["Each member is one guest atom in a supercell at one k-point, corrected for the cell's size, and usually by a larger cell in r²SCAN, which in narrow gaps has four. With VASP its structures were searched for in PBEsol and relaxed in r²SCAN, with rVV10 where that is named. The hybrids HSE06 and DD-RSH-CAM, in our DFT code, start mainly from those and from each other's, and r²SCAN's levels are set against HSE06's band edges, so the three aren't independent. Spin–orbit coupling is left out. Where an element has several sites, members may be on different ones. A value that isn't settled is left out, and the members' own records have further doubts. On 104 measured levels r²SCAN was 14% of the gap off on average, which passed our mark. It missed on 3d metals on a site and in Ge. On 105 measured levels HSE06 was 13% of the gap off on average, which passed our mark. It missed on 3d metals on a site, on interstitials and in Ge. On 98 measured levels DD-RSH-CAM was 16% of the gap off on average, which passed our mark. It missed on 3d metals on a site, on interstitials, in Ge, on single acceptors, on interstitial hydrogen and on 3d metals. The tests of the method as it's run here weren't blind: the calculation, and our rules for which values count, were refined after results on those cases had been seen, though nothing was fitted to them. In earlier blind tests against measurement, all three passed our mark on hydrogen and missed it on single donors, and r²SCAN passed it on 3d metals and missed it on single acceptors. A level in the gap is never negative, so the tally of signs says nothing here."], "members": [{"member": "As2Te3 (C2/m)", "note": "None was found in each method."}, {"member": "As2Se3 (C2/m)", "note": "It is (+1/−1) in HSE06. None was found in r²SCAN+rVV10 and DD-RSH-CAM.", "HSE06": 1.01}, {"member": "As2Se3 (P2_1/c)", "note": "It is (+1/−1) in each method.", "r²SCAN+rVV10": 1.45, "HSE06": 1.36, "DD-RSH-CAM": 1.42}]}, {"quantity": "the acceptor level, at which it turns negative, in eV above the valence-band top", "methods_and_checks": ["Each member is one guest atom in a supercell at one k-point, corrected for the cell's size, and usually by a larger cell in r²SCAN, which in narrow gaps has four. With VASP its structures were searched for in PBEsol and relaxed in r²SCAN, with rVV10 where that is named. The hybrids HSE06 and DD-RSH-CAM, in our DFT code, start mainly from those and from each other's, and r²SCAN's levels are set against HSE06's band edges, so the three aren't independent. Spin–orbit coupling is left out. Where an element has several sites, members may be on different ones. A value that isn't settled is left out, and the members' own records have further doubts. On 104 measured levels r²SCAN was 14% of the gap off on average, which passed our mark. It missed on 3d metals on a site and in Ge. On 105 measured levels HSE06 was 13% of the gap off on average, which passed our mark. It missed on 3d metals on a site, on interstitials and in Ge. On 98 measured levels DD-RSH-CAM was 16% of the gap off on average, which passed our mark. It missed on 3d metals on a site, on interstitials, in Ge, on single acceptors, on interstitial hydrogen and on 3d metals. The tests of the method as it's run here weren't blind: the calculation, and our rules for which values count, were refined after results on those cases had been seen, though nothing was fitted to them. In earlier blind tests against measurement, all three passed our mark on hydrogen and missed it on single donors, and r²SCAN passed it on 3d metals and missed it on single acceptors. A level in the gap is never negative, so the tally of signs says nothing here."], "members": [{"member": "As2Te3 (C2/m)", "note": "A hydrogen-like model gives it in each method.", "r²SCAN+rVV10": 0.0, "HSE06": 0.0, "DD-RSH-CAM": 0.0}, {"member": "As2Se3 (C2/m)", "note": "It is (+1/−1) in HSE06. A hydrogen-like model gives it in r²SCAN+rVV10 and DD-RSH-CAM.", "r²SCAN+rVV10": 0.0, "HSE06": 0.01, "DD-RSH-CAM": 0.0}, {"member": "As2Se3 (P2_1/c)", "note": "It is (+1/−1) in each method.", "r²SCAN+rVV10": 0.55, "HSE06": 0.68, "DD-RSH-CAM": 0.74}], "agreement": {"margin": 0.05, "all methods": {"on_each_member's_sign": {"agree": 1, "disagree": 0, "too_close_to_tell": 2}, "on_each_pair's_order": {"agree": 2, "disagree": 0, "too_close_to_tell": 1}}, "HSE06 against r²SCAN+rVV10": {"on_each_member's_sign": {"agree": 1, "disagree": 0, "too_close_to_tell": 2}, "on_each_pair's_order": {"agree": 2, "disagree": 0, "too_close_to_tell": 1}, "mean_difference": 0.0467, "mean_absolute_difference_as_percent_of_the_mean_size": 25.5, "mean_absolute_difference_in_changes_between_members_as_percent_of_their_mean_size": 23.6}, "DD-RSH-CAM against r²SCAN+rVV10": {"on_each_member's_sign": {"agree": 1, "disagree": 0, "too_close_to_tell": 2}, "on_each_pair's_order": {"agree": 2, "disagree": 0, "too_close_to_tell": 1}, "mean_difference": 0.0633, "mean_absolute_difference_as_percent_of_the_mean_size": 34.5, "mean_absolute_difference_in_changes_between_members_as_percent_of_their_mean_size": 34.5}}}, {"quantity": "formation energy from the elements at 0 K, with the Fermi level in mid-gap, in eV", "methods_and_checks": ["The guest comes from its element at 0 K, and any atom that it replaces returns to its own, so no compound limits their chemical potentials. The Fermi level is in the middle of HSE06's gap, and each method has its own lowest charge there. The elements have r²SCAN's structures and magnetic orders in each method, but for weak moments and moves worth under 0.05 eV, and any change that r²SCAN found in a larger supercell is added in each. Unless it's noted otherwise, the r²SCAN and rev-vdW-DF2 values are VASP's, shifted by our DFT code's difference from it on single points in r²SCAN. The HSE06 value comes from the same code and supercells as its levels, with no dispersion forces. The rev-vdW-DF2 value comes from single points in VASP on r²SCAN's structures and spins, at each charge within 0.5 eV of the lowest in r²SCAN. HSE06's and rev-vdW-DF2's formation energies haven't been checked against measurements."], "members": [{"member": "As2Te3 (C2/m)", "r²SCAN+rVV10": -1.75, "HSE06": -1.81, "rev-vdW-DF2": -1.42}, {"member": "As2Se3 (C2/m)", "r²SCAN+rVV10": -2.66, "HSE06": -2.64, "rev-vdW-DF2": -2.1}, {"member": "As2Se3 (P2_1/c)", "r²SCAN+rVV10": -1.55, "HSE06": -1.48, "rev-vdW-DF2": -1.29}], "agreement": {"margin": 0.1, "all methods": {"on_each_member's_sign": {"agree": 3, "disagree": 0}, "on_each_pair's_order": {"agree": 3, "disagree": 0}}, "HSE06 against r²SCAN+rVV10": {"on_each_member's_sign": {"agree": 3, "disagree": 0}, "on_each_pair's_order": {"agree": 3, "disagree": 0}, "mean_difference": 0.01, "mean_absolute_difference_as_percent_of_the_mean_size": 2.5, "mean_absolute_difference_in_changes_between_members_as_percent_of_their_mean_size": 11.7}, "rev-vdW-DF2 against r²SCAN+rVV10": {"on_each_member's_sign": {"agree": 3, "disagree": 0}, "on_each_pair's_order": {"agree": 3, "disagree": 0}, "mean_difference": 0.383, "mean_absolute_difference_as_percent_of_the_mean_size": 19.3, "mean_absolute_difference_in_changes_between_members_as_percent_of_their_mean_size": 27.0}}}]}